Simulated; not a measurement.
{"formula": "CaCoTa2N4", "space_group": "Cmcm", "property": "plasma frequency and Fermi velocity", "method": {"name": "r²SCAN", "program": "The DFT code and BoltzTraP2 26.3.1", "known_error": "In our tests on 28 metals, its plasma frequencies missed the measured ones by 13% in the median and were mostly too high, most of all in the magnets Fe and FeSn, at 1.7 and 2.6 times the measured."}, "notes": ["BoltzTraP2 interpolated the bands from 1454 irreducible k-points. The sums over the Fermi surface are at 300 K, without spin–orbit coupling. The plasma frequency is Drude's, unscreened. All electrons are taken to have one mean free path λ, which isn't calculated. Correlations that make electrons heavier are left out.", "These are the figures of the magnetic order that is given, and can change much with that order.", "The remaining notes are on the crystal's structure and ground state.", "r²SCAN can give a metal moments that are too large, or that the real one lacks, and can choose the wrong order.", "r²SCAN puts the magnetic metals Cr, Fe and Co too low in energy beside many of their compounds, so this crystal's energy above the hull may be too high."], "caution": "Some of these results are doubtful; see the notes after them.", "structure": {"cell": {"a": 3.11, "b": 10.601, "c": 10.805}, "sites": [["Ca", "4c", 0, 0.1085, 0.25], ["Co", "4c", 0, 0.8392, 0.25], ["Ta", "8f", 0, 0.3693, 0.0556], ["N", "4a", 0, 0, 0], ["N", "4c", 0, 0.443, 0.25], ["N", "8f", 0, 0.2705, 0.6071]], "relaxed_in": "r²SCAN", "starting_structure": "a calculated one from the Alexandria database"}, "values": {"plasma_frequency_eV": 0.65, "rms_fermi_velocity_1e5_m_per_s": 2.03, "resistivity_times_mean_free_path_1e-16_ohm_m2": 263, "lowest_plasma_frequency_eV": 0.28, "highest_plasma_frequency_eV": 0.98, "resistivity_times_mean_free_path_along_best_axis_1e-16_ohm_m2": 121, "resistivity_times_mean_free_path_along_worst_axis_1e-16_ohm_m2": 960}, "ground_state": {"method": "r²SCAN", "program": "dft", "energy_above_hull_meV_per_atom": 126, "magnetic_order": "antiferromagnetic"}, "notes_on_the_results": {"notes": ["The plasma frequency is 0.98 eV along a, 0.48 along c and 0.28 along b, with a root mean square of 0.65. On their own k-mesh, these sums have 0.044 states per eV and atom at the Fermi level.", "The resistivity times λ is 121 × 10⁻¹⁶ Ω m² along a, 470 along c and 960 along b, with a harmonic mean of 263.", "In this method it has few carriers, whose number rests on a slight overlap of the bands, so these figures are only rough.", "The remaining notes are on the crystal's structure and ground state.", "The ground state's bands, in r²SCAN, touch or overlap only slightly, and that functional can close a real gap."]}, "run_times": {"this_property": ["r²SCAN single point with band energies, 8 runs (16 atoms, 576 k-points, spin-polarised): from 42 s (bands at 96 k-points) to 96 s (bands at 320 k-points) on 16 vCPUs, summing to 9.8 min.", "BoltzTraP2, band interpolation and Boltzmann transport, 4 runs (16 atoms, 8 bands): from 3 s (96 irreducible k-points) to 12 s (1,454 irreducible k-points) on 4 vCPUs (Intel Xeon), summing to 22 s.", "Together these used 2.6 vCPU-hours."]}}